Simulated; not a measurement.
{"formula": "Ca3Be2TiSi2As6O20", "space_group": "P-3c1", "property": "band gap under pressure", "method": {"name": "r²SCAN, from cells of slightly less and more volume with the shape and atoms relaxed, at 0 K", "program": "dft", "known_error": "In our tests of r²SCAN on nine mostly stiff crystals without moments, the gap's dE/d ln V was on average 1.0 eV from the measured one and its dE/dP 7 meV per GPa, though a soft crystal's error per GPa can be many times that."}, "notes": ["The remaining notes are on the crystal's structure and ground state.", "The gap in r²SCAN is typically 20 to 30% too narrow, by our tests."], "caution": "Some of these results are doubtful; see the notes after them.", "structure": {"cell": {"a": 8.323, "c": 15.299}, "sites": [["Ca", "6f", 0.407, 0, 0.25], ["Be", "4d", "1/3", "2/3", 0.1314], ["Ti", "2a", 0, 0, 0.25], ["Si", "4d", "1/3", "2/3", 0.4269], ["As", "12g", 0.0186, 0.297, 0.6041], ["O", "4d", "1/3", "2/3", 0.0295], ["O", "12g", 0.1082, 0.2217, 0.3241], ["O", "12g", 0.1287, 0.5315, 0.8831], ["O", "12g", 0.1844, 0.4638, 0.6751]], "relaxed_in": "r²SCAN", "starting_structure": "a calculated one from the Materials Project"}, "values": {"gap_slope_with_pressure_meV_per_GPa": 4.1, "gap_slope_with_log_volume_eV": -0.27, "least_direct_gap_slope_with_log_volume_eV": -0.27, "hydrostatic_bulk_modulus_GPa": 65.7}, "ground_state": {"method": "r²SCAN", "program": "dft", "energy_above_hull_meV_per_atom": 0, "band_gap_eV": 2.94, "magnetic_order": "none"}, "notes_on_the_results": {"notes": ["With 2% less and more volume (steps of 0.02 in ln V), and the shape and atoms relaxed, the pressure changes by +1.36 and −1.27 GPa, which is a bulk modulus of 65.7 GPa. Each 1% of volume changes a by 0.30% and c by 0.41%.", "The r²SCAN gap changes by +3 meV when squeezed and by −8 meV when stretched, so dE/d ln V is −0.27 eV and dE/dP is 4.1 meV per GPa. The two sides differ, so that slope is rough.", "The gap stays direct, so the least direct gap has nearly the same slope.", "A slope of under 1 eV in the volume is within the method's error, so even its sign is unsure."]}, "run_times": {"this_property": ["r²SCAN relaxation in a fixed cell, 5 runs (68 atoms, 75 k-points): from 28 s (4 steps) to 2.3 min (6 steps) on 16 vCPUs, summing to 6.8 min.", "r²SCAN single point with band energies, 3 runs (68 atoms, 18 k-points, bands at 16 k-points): 31 to 41 s each on 16 vCPUs (Intel Xeon), summing to 1.8 min.", "Together these used 2.3 vCPU-hours."]}}